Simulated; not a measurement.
{"formula": "BaFe2OS2", "space_group": "Pmmn", "property": "band gap", "method": {"name": "HSE06, without phonons or spin–orbit coupling", "program": "dft", "known_error": "In our tests on 44 magnetic insulators of 3d metals, HSE06 missed the measured gap, mostly an edge of absorption, by 0.7 eV on average, and was usually too wide."}, "notes": ["Whether the gap is direct is judged in the zone of the magnetic cell, which is twice as large as the crystal's primitive cell and folds its bands.", "HSE06 can hold up moments and open a false gap in a compound that is really a metal, as many with one d electron or a mixed valence are.", "The remaining notes are on the crystal's structure and ground state.", "r²SCAN can choose the wrong magnetic order, or give one to a crystal that really has none.", "r²SCAN puts the magnetic metals Cr, Fe and Co too low in energy beside many of their compounds, so this crystal's energy above the hull may be too high."], "caution": "The crystal's structure or ground state is in some doubt; see the notes after the results.", "values": {"band_gap_eV": 2.49, "gap_type": "direct", "least_direct_gap_eV": 2.49}, "structure": {"origin_choice": 2, "cell": {"a": 3.956, "b": 9.447, "c": 6.528}, "sites": [["Ba", "2a", 0.25, 0.25, 0.011], ["Fe", "4e", 0.25, 0.5729, 0.3872], ["O", "2b", 0.25, 0.75, 0.2607], ["S", "4e", 0.25, 0.5405, 0.7374]], "relaxed_in": "r²SCAN", "starting_structure": "a calculated one from the Materials Project"}, "ground_state": {"method": "r²SCAN", "program": "dft", "energy_above_hull_meV_per_atom": 16, "band_gap_eV": 0.56, "magnetic_order": "antiferromagnetic"}, "notes_on_the_results": {"notes": ["The remaining notes are on the crystal's structure and ground state.", "In its magnetic order, a distortion strains the crystal by up to 0.8% and shifts atoms by up to 0.04 Å, which is averaged out in the structure that is given."]}, "run_times": {"this_property": ["HSE06 single point with band energies (24 atoms, 16 k-points, bands at 4 k-points, spin-polarised): 87 s on 16 vCPUs (AMD EPYC)."]}}